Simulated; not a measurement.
{"formula": "PbRhPuO6", "space_group": "P-31c", "property": "magnetic ground state among collinear orders", "method": {"name": "r²SCAN", "program": "dft", "known_error": "On compounds of Ce, Yb and the actinides in our tests, it told rightly whether a magnet has a net moment or is an antiferromagnet in 29 of 41, and gave moments to 30 of 43 that have no magnetic order."}, "notes": ["The moments are spins alone, and a site's is that within a sphere whose radius is about 0.4 of its atom's shortest bond.", "The values with spin–orbit coupling rest on a further run, with no atom moved and the spins started along c. All the others leave it out. A small change in an actinide's spin doesn't show that the coupling matters little.", "A partly filled 5f shell has several states in r²SCAN, and a calculation can end in one that is up to 0.1 eV per atom above the lowest, with another gap and another ranking of the magnetic orders.", "The moments on plutonium are the spins alone, without the orbital moment, which opposes the spin and is usually as large or larger. The real moments on plutonium, and their order, may be quite different, or they may vanish.", "r²SCAN puts the filled 5f levels of plutonium too high and the empty ones too low, so the real gap may be much wider than r²SCAN's, as it was by 1.5 to 2 eV in our tests of three dioxides.", "With spin–orbit coupling a gap in r²SCAN is usually too narrow, so it needn't be nearer the real one than the gap without."], "caution": "Some of these results are doubtful; see the notes after them.", "structure": {"cell": {"a": 5.231, "c": 11.13}, "sites": [["Pb", "2b", 0, 0, 0], ["Rh", "2c", "1/3", "2/3", 0.25], ["Pu", "2d", "2/3", "1/3", 0.25], ["O", "12i", 0.0022, 0.3602, 0.1484]], "relaxed_in": "r²SCAN", "starting_structure": "a calculated one from the Alexandria database"}, "values": {"magnetic_order": "antiferromagnetic", "kind_of_order_is_decided_in_this_method": true, "net_moment_μB_per_formula_unit": 0.0, "site_moments_μB": {"Rh": [0.08, -0.08], "Pu": [1.39, -1.39], "O": [0.08, -0.08]}, "with_spin_orbit": {"sizes_of_spin_moments_μB": {"Pu": 1.23}}, "without_it_on_the_same_k_points": {"sizes_of_spin_moments_μB": {"Pu": 1.39}}, "list_of_orders": [{"order": "the ground state's order (spins opposed in none of the Pu–Pu pairs at 5.23 Å and all at 6.33 Å)", "energy_meV_per_magnetic_atom": -2.3}, {"order": "spins opposed in 2/3 of the Pu–Pu pairs at 5.23 Å and 1/3 at 6.33 Å", "energy_meV_per_magnetic_atom": -1.5}, {"order": "spins opposed in none of the Pu–Pu pairs at 5.23 Å and half at 6.33 Å", "energy_meV_per_magnetic_atom": -1.2}, {"order": "spins opposed in 2/3 of the Pu–Pu pairs at 5.23 Å and half at 6.33 Å", "energy_meV_per_magnetic_atom": -0.7}, {"order": "parallel spins", "energy_meV_per_magnetic_atom": 0}]}, "ground_state": {"method": "r²SCAN", "program": "dft", "energy_above_hull_meV_per_atom": 132}, "notes_on_the_results": {"notes": ["By their coarse meshes of k-points, the list's energies can be several meV off.", "Spins are parallel out to 5.23 Å, and opposed in all of the Pu–Pu pairs at 6.33 Å and in all at 8.21 Å. The spins form alternating (001) layers, 5.6 Å apart.", "This is the lowest state found from seven collinear starts. The list's distances and energies, per Pu, are from rougher runs with fewer k-points, on the structure relaxed from parallel spins. With the full k-points, and relaxed only where that promised a gain, this state lies 2.3 meV per Pu below parallel spins. Relaxing this order promised next to no gain, so its structure is the one to which the parallel start relaxed. The list leaves out further states, from +0.2 up."]}}